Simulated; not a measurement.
{"formula": "Sr2CuOsO6", "space_group": "I4/m", "property": "magnetic ground state among collinear orders", "method": {"name": "r²SCAN", "program": "dft", "known_error": "On oxides and halides that come out as metals without a U in our tests, it told rightly whether a magnet has a net moment or is an antiferromagnet in 25 of 44, and gave moments to 32 of 38 that have no magnetic order. Its competing phases and elements may have used one too. Put on one zero, their energies agreed within 0.13 meV per atom in nine of ten, but about one magnetic run in fifty ended in another state."}, "notes": ["The moments are spins alone, and a site's is that within a sphere whose radius is about 0.4 of its atom's shortest bond. That holds only a third to three quarters of a 4d or 5d ion's spin.", "A label such as O1 counts that element's sites, in the structure's order.", "The values with spin–orbit coupling rest on a further run, with no atom moved and the spins started along c. All the others leave it out.", "The polarisation is averaged over about 0.1 eV.", "r²SCAN binds monovalent Cu in oxides too weakly against divalent Cu and the metal, by about 0.1 eV for each Cu atom in our test against measurement. So it makes Cu₂O unstable against CuO and Cu, though the real one is stable.", "Without a U, r²SCAN can turn an insulating oxide or halide with moments into a metal.", "The magnetic orders were compared without spin–orbit coupling, which is strong on Os, and can change which is lowest.", "r²SCAN can give a metal moments that are too large, or that the real one lacks, and can choose the wrong order."], "caution": "Some of these results are doubtful; see the notes after them.", "values": {"magnetic_order": "ferrimagnetic", "kind_of_order_is_decided_in_this_method": true, "net_moment_μB_per_formula_unit": 1.0, "magnetisation_T": 0.095, "site_moments_μB": {"Cu": -0.58, "Os": 0.82, "O1": 0.09}, "spin_polarisation_at_fermi_level_percent": 100, "whole_band_gap_of_the_insulating_spin_eV": 1.41, "with_spin_orbit": {"sizes_of_spin_moments_μB": {"Cu": 0.58, "Os": 0.77}, "net_spin_moment_μB_per_formula_unit": 0.91}, "without_it_on_the_same_k_points": {"sizes_of_spin_moments_μB": {"Cu": 0.58, "Os": 0.82}, "net_spin_moment_μB_per_formula_unit": 1.0}, "list_of_orders": [{"order": "the ground state's order (spins opposed in all of the Cu–Os pairs at 3.76 Å and all at 4.34 Å)", "energy_meV_per_magnetic_atom": -17.0}, {"order": "spins opposed in all of the Cu–Os pairs at 3.76 Å and none at 4.34 Å", "energy_meV_per_magnetic_atom": -9.5}, {"order": "parallel spins", "energy_meV_per_magnetic_atom": 0}, {"order": "spins opposed in none of the Cu–Os pairs at 3.76 Å and all at 4.34 Å", "energy_meV_per_magnetic_atom": 4.4}]}, "structure": {"cell": {"a": 5.342, "c": 8.599}, "sites": [["Sr", "4d", 0, 0.5, 0.25], ["Cu", "2a", 0, 0, 0], ["Os", "2b", 0, 0, 0.5], ["O", "4e", 0, 0, 0.2742], ["O", "8h", 0.1979, 0.3098, 0]], "relaxed_in": "r²SCAN", "starting_structure": "a calculated one from the Materials Project"}, "ground_state": {"method": "r²SCAN", "program": "dft", "energy_above_hull_meV_per_atom": 14}, "notes_on_the_results": {"notes": ["By their coarse meshes of k-points, the list's energies can be several meV off.", "Spins are opposed in all of the Cu–Os pairs at 3.78 Å and in all at 4.30 Å. The pairs that O bridges at over 140° are Cu–O–Os at 3.78 Å (155°) and 4.30 Å (180°), all opposed.", "This is the lowest state found from eight collinear starts. The list's distances and energies, per Cu or Os atom, are from rougher runs with fewer k-points, on the structure relaxed from parallel spins. With the two compared states relaxed and with the full k-points, this state lies 20 meV per Cu or Os atom below parallel spins. The list leaves out further states, from +15.3 up.", "It is a half-metal, with its gap in the minority spin."]}}